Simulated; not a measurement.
{"formula": "BaMnS2", "space_group": "P4/nmm", "property": "electric field gradients and quadrupole couplings", "method": {"name": "r²SCAN+rVV10", "program": "dft", "known_error": "In our tests on 74 crystals, none a known magnet or with a U, 83 quadrupole couplings lay typically 10% from the measured ones, but small ones can be far off, and in four salts with nearly degenerate d orbitals Fe's Mössbauer splittings were mostly 1.6 to 3 times too large."}, "notes": ["The gradients are for atoms at rest. Vzz is the tensor's principal value of largest size. A coupling is the size of eQVzz/h, for the isotope's tabulated quadrupole moment Q (Stone, IAEA, INDC(NDS)-0833, 2021). A site's number counts its element's sites in the structure's order.", "The gradients are those of the magnetic state, whose order, uneven filling of the orbitals or slight distortion can give a site a gradient or an asymmetry that the structure's symmetry forbids. Where it makes a site's atoms differ, the largest is given. An NQR line leaves out the hyperfine field of that order, which would split it.", "The remaining notes are on the crystal's structure and ground state.", "Without a U, the gap in r²SCAN+rVV10 of a compound with moments on an open d shell can be several times too narrow.", "r²SCAN+rVV10 can choose the wrong magnetic order, or give one to a crystal that really has none."], "caution": "Some of these results are doubtful; see the notes after them.", "values": {"sites": {"Ba": {"Vzz_1e21_V_per_m2": 0.56, "asymmetry": 0.41, "isotope": "137Ba", "quadrupole_coupling_size_MHz": 3.22, "highest_NQR_line_MHz": 1.65}, "Mn": {"Vzz_1e21_V_per_m2": -0.124, "asymmetry": 0.81, "Vzz_axis": "along c (towards a neighbouring S)", "isotope": "55Mn", "quadrupole_coupling_size_MHz": 0.987, "highest_NQR_line_MHz": 0.269}, "S1": {"Vzz_1e21_V_per_m2": 1.06, "asymmetry": 0.61, "isotope": "33S", "quadrupole_coupling_size_MHz": 1.77, "highest_NQR_line_MHz": 0.941}, "S2": {"Vzz_1e21_V_per_m2": 1.03, "asymmetry": 0.07, "isotope": "33S", "quadrupole_coupling_size_MHz": 1.73, "highest_NQR_line_MHz": 0.865}}}, "structure": {"origin_choice": 2, "cell": {"a": 4.663, "c": 9.001}, "sites": [["Ba", "2c", 0.25, 0.25, 0.3037], ["Mn", "2c", 0.25, 0.25, 0.9074], ["S", "2a", 0.75, 0.25, 0], ["S", "2c", 0.25, 0.25, 0.6468]], "relaxed_in": "r²SCAN+rVV10", "starting_structure": "a calculated one from the Alexandria database"}, "ground_state": {"method": "r²SCAN+rVV10", "program": "dft", "energy_above_hull_meV_per_atom": 37, "magnetic_order": "antiferromagnetic"}, "notes_on_the_results": {"notes": ["By Löwdin's projections, Mn's d orbitals hold 5.44 electrons, and dxy + dx²−y² − (dxz + dyz)/2 − dz² is +0.01, with z along the axis of Vzz. These counts move charge from anions to cations, so they compare only between sites with like neighbours, and to about 0.03 electron. A positive imbalance makes Vzz more positive, but uneven p orbitals, which aren't counted, often outweigh it.", "Where the asymmetry is near 1, Vzz's sign and axis say little.", "The remaining notes are on the crystal's structure and ground state.", "The crystal lies 37 meV per atom above another structure of this formula, one from the Materials Project in space group Pnma."]}, "run_times": {"this_property": ["r²SCAN+rVV10 single point with electric field gradients (16 atoms, 96 k-points, spin-polarised): 16 s on 16 vCPUs (AMD EPYC).", "r²SCAN+rVV10 single point (16 atoms, 96 k-points, spin-polarised): 21 s on 16 vCPUs (AMD EPYC).", "Together these used 9.9 vCPU-minutes."]}}